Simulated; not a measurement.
{"material": "amorphous SiO₂/largely crystalline HfO₂ with an oxide layer of 75% Te and 25% Sr", "family": "dipole layers between amorphous silica and largely crystalline hafnia", "design": {"dopant": "Sr", "codopant": "Te", "share": 75}, "added_cations_1e14_per_cm2": {"Sr": 1.81, "Te": 5.44}, "method": "Learned potentials made this structure. NEP89 quenched the two films, and PET-MAD relaxed them, and then, with every mass set to 25 u, melted the middle of the stack at 5000 K, held it at 3200 K for 4.5 ps, cooled it to 1400 K in 9 ps and then to 100 K, and relaxed it. r²SCAN at 500 eV (PAW, Γ point, dipole correction) then relaxed it for up to 12 steps, towards 0.12 eV/Å. Atoms tagged 0 stayed where the potentials put them, and those tagged 2 moved as one body. The undoped stacks' and crystalline oxides' values were calculated beforehand in the DFT code, with the same PAW files. A threshold shift is the vacuum step of a blank, which is the same stack with a layer of HfO₂, less this stack's.", "check_against_measurements": "This method missed its check: for six elements, differences between mean shifts were 0.32 V off, where 0.25 was allowed and predicting no change gives 0.44. That supports a large change's direction, and not its size. The other quantities are unchecked. Measured with Sr alone, in other stacks: the most negative of five caps of unknown dose (Kirsch et al., Applied Physics Letters, 2008), whose shifts were 0.25 to 0.6 V in size (Sivasubramani et al., VLSI Symposium 2007). No measured shift was compared for Te.", "limits": "There is no silicon channel, gate metal or fixed charge, and the layer was put at the interface by hand. The potentials have no explicit long-range electrostatics. PET-MAD's energies favour large dipoles more than r²SCAN's do, so it probably exaggerates differences between layers. The slab's free faces can set its gap. The melt's height is fixed by an assumed volume for each oxide, which the added thickness mostly repeats.", "note": "This is one small glass. Its step scatters from glass to glass by 0.6 to 1.2 V, depending on the layer, so only the mean of many is a prediction. A state's shares are as the DFT code divides it among the atoms, and another division would give other shares.", "zero_of_the_shifts": "The blank only adds HfO₂ to HfO₂, which should shift nothing, yet its vacuum step lies 0.26 ± 0.05 V from that of the stack with no layer, for an unknown cause. So the zero of these shifts is unsure by about that much, and those from the blank were mostly more negative than the measured ones.", "threshold_shift_of_all_cells_V": {"mean": -0.873, "standard_error": 0.079, "cells": 127, "mean_from_the_stack_with_no_layer": -0.61}, "r2SCAN": {"vacuum_step_hafnia_less_silica_eV": -0.773, "slab_gap_eV": 3.636, "highest_filled_state_shares": {"O": 0.91, "Si": 0.0, "Hf": 0.06, "Te": 0.03, "Sr": 0.0}, "lowest_empty_state_shares": {"O": 0.44, "Si": 0.01, "Hf": 0.06, "Te": 0.48, "Sr": 0.01}, "threshold_shift_V": -1.056, "largest_force_left_eV_per_angstrom": 0.095, "dopants": {"Sr": {"effective_coordination_number": 4.21, "oxygen_bond_angstrom": 2.469, "share_of_its_oxygens_on_Si": 0.22, "share_of_its_oxygens_on_Hf": 0.44}, "Te": {"effective_coordination_number": 3.24, "oxygen_bond_angstrom": 1.915, "share_of_its_oxygens_on_Si": 0.22, "share_of_its_oxygens_on_Hf": 0.44}}, "Si_O_Si_bridges": 44, "oxygens_on_one_Si": 8, "O_O_bonds": 0}, "structure_from_the_learned_potentials": {"cell_angstrom": [10.5, 10.5, 30.0], "elements": "O O Si O O Si O O O O Si Si O Si O O Si Si Si O Si O O O Si Si O O O O Si Si O O O O Si O O O O O Si O Si Si O Si O O O O Si O O O O O O O O Si O Si Si Si O O Si O O O O O Hf O O O O O O Hf Hf Hf Hf O Hf Hf O O O O O O O Hf O Hf O O O O O O Hf O Hf Hf O O Hf O Hf O O O O O Hf Hf Hf O O Hf O O O Hf O O O Hf Hf O O Hf O O O O Hf Hf O O Te Te O O O O O O O Te O O O Sr Sr Te O Te O O O Te", "tags": "1001110011011110011100101001010001101000000101000011000101100111111101012112212121111221111122222121122112221122212211111111222211122122121122221111111111111111111111", "positions_angstrom": [[2.393, 7.189, 10.192], [4.109, 6.675, 7.501], [1.584, 4.051, 8.024], [9.582, 10.376, 12.062], [8.804, 7.798, 11.459], [2.443, 5.616, 10.62], [2.352, 7.379, 5.748], [8.678, 5.124, 7.641], [4.064, 1.695, 10.34], [8.817, 3.467, 9.777], [1.629, 8.667, 6.468], [7.363, 7.38, 12.036], [0.601, 4.148, 14.231], [1.753, 8.58, 9.678], [6.472, 8.742, 12.025], [1.655, 8.47, 8.095], [7.398, 9.168, 8.557], [3.812, 2.866, 14.069], [9.732, 1.38, 12.651], [1.282, 0.682, 18.779], [3.836, 0.393, 6.326], [2.869, 3.189, 7.556], [3.784, 3.929, 18.826], [0.127, 3.354, 7.86], [1.741, 5.072, 13.567], [7.943, 5.652, 6.277], [7.91, 9.407, 5.457], [0.356, 8.833, 10.403], [6.96, 10.434, 7.637], [1.81, 6.419, 14.508], [5.672, 6.67, 7.921], [6.789, 10.482, 6.016], [5.194, 10.15, 5.776], [2.584, 9.973, 10.01], [1.824, 8.874, 15.401], [5.534, 3.272, 6.682], [10.024, 8.813, 11.799], [0.074, 8.82, 5.98], [6.182, 8.06, 8.616], [6.534, 6.389, 6.59], [7.602, 4.289, 5.405], [2.514, 9.981, 6.074], [3.943, 3.288, 6.327], [5.07, 9.816, 10.025], [9.007, 8.393, 6.183], [6.381, 9.951, 10.966], [3.984, 0.674, 7.931], [2.973, 6.073, 6.495], [8.116, 2.613, 7.308], [3.692, 1.853, 5.572], [8.326, 2.219, 12.401], [1.8, 4.541, 9.582], [9.042, 3.619, 8.156], [3.614, 4.779, 5.673], [7.008, 1.477, 5.372], [4.026, 5.297, 10.809], [8.846, 6.849, 5.63], [1.611, 5.454, 12.004], [6.296, 0.952, 11.515], [8.65, 8.45, 7.781], [5.913, 5.393, 8.889], [3.907, 0.301, 9.506], [8.788, 4.712, 12.175], [9.102, 3.33, 11.392], [5.266, 2.187, 11.34], [5.591, 5.127, 10.457], [0.409, 6.431, 16.895], [5.959, 3.571, 10.821], [7.038, 2.917, 6.142], [7.683, 9.777, 10.001], [1.665, 5.462, 7.246], [4.866, 3.11, 15.281], [0.437, 6.027, 24.622], [9.354, 5.992, 20.918], [2.612, 0.737, 20.494], [8.077, 7.769, 22.613], [5.357, 0.773, 22.808], [1.116, 7.426, 19.498], [8.121, 2.517, 24.567], [0.216, 9.318, 17.333], [0.432, 2.528, 24.627], [10.488, 2.54, 19.15], [0.987, 2.601, 15.376], [10.468, 9.393, 19.411], [2.888, 7.857, 20.442], [0.43, 9.53, 24.628], [6.829, 4.268, 24.195], [7.801, 7.652, 20.527], [1.042, 4.532, 19.313], [9.174, 9.5, 20.993], [7.64, 0.396, 15.779], [6.814, 5.957, 20.288], [8.077, 4.266, 22.61], [8.121, 9.514, 24.573], [5.356, 4.273, 22.805], [1.579, 7.779, 24.199], [0.106, 0.775, 22.811], [7.84, 0.748, 20.425], [2.827, 7.784, 22.612], [1.487, 9.564, 20.724], [6.068, 8.865, 14.721], [8.077, 0.765, 22.615], [5.356, 7.776, 22.807], [9.278, 2.552, 20.909], [2.659, 4.171, 20.477], [0.104, 7.778, 22.812], [4.241, 2.524, 23.094], [6.828, 7.769, 24.198], [6.763, 2.709, 20.578], [3.439, 5.969, 20.984], [1.577, 0.778, 24.202], [8.126, 6.013, 24.568], [9.492, 2.522, 23.096], [7.702, 6.754, 13.508], [5.68, 2.521, 24.622], [2.872, 9.53, 24.572], [3.989, 2.544, 20.99], [3.063, 9.232, 17.885], [7.98, 4.366, 20.522], [5.126, 9.58, 19.003], [10.326, 6.071, 18.798], [4.669, 2.399, 12.8], [6.196, 8.936, 17.42], [5.242, 2.424, 19.307], [2.828, 4.276, 22.609], [2.878, 6.028, 24.563], [2.875, 2.531, 24.57], [9.494, 6.022, 23.096], [5.408, 5.968, 14.548], [3.985, 0.876, 18.982], [10.42, 1.342, 14.112], [9.49, 9.525, 23.099], [6.826, 0.768, 24.199], [4.015, 9.645, 20.955], [5.684, 6.022, 24.619], [4.244, 6.025, 23.09], [6.718, 9.355, 20.347], [0.106, 4.273, 22.811], [9.29, 0.743, 19.072], [6.512, 0.878, 18.871], [1.582, 4.276, 24.197], [4.24, 9.525, 23.098], [5.679, 9.521, 24.625], [2.827, 0.782, 22.616], [4.207, 4.224, 16.827], [7.45, 9.109, 16.038], [8.152, 4.462, 15.155], [4.454, 7.753, 19.292], [2.54, 3.333, 16.543], [5.802, 3.362, 17.583], [0.446, 8.419, 13.044], [0.016, 2.457, 11.618], [6.511, 6.206, 11.267], [4.55, 7.6, 14.888], [2.654, 1.753, 14.332], [3.154, 4.312, 13.735], [3.891, 8.23, 13.289], [7.917, 2.556, 16.668], [2.309, 9.998, 13.14], [0.441, 7.522, 15.288], [1.462, 2.425, 20.584], [7.274, 4.854, 13.612], [9.048, 7.784, 18.941], [10.414, 2.493, 17.043], [9.025, 4.206, 18.788], [1.823, 10.284, 17.0]]}, "structure_after_r2SCAN": {"cell_angstrom": [10.5, 10.5, 30.0], "elements": "O O Si O O Si O O O O Si Si O Si O O Si Si Si O Si O O O Si Si O O O O Si Si O O O O Si O O O O O Si O Si Si O Si O O O O Si O O O O O O O O Si O Si Si Si O O Si O O O O O Hf O O O O O O Hf Hf Hf Hf O Hf Hf O O O O O O O Hf O Hf O O O O O O Hf O Hf Hf O O Hf O Hf O O O O O Hf Hf Hf O O Hf O O O Hf O O O Hf Hf O O Hf O O O O Hf Hf O O Te Te O O O O O O O Te O O O Sr Sr Te O Te O O O Te", "tags": "1001110011011110011100101001010001101000000101000011000101100111111101012112212121111221111122222121122112221122212211111111222211122122121122221111111111111111111111", "positions_angstrom": [[2.282, 7.219, 10.232], [4.109, 6.675, 7.501], [1.584, 4.051, 8.024], [9.444, 10.389, 12.04], [8.783, 7.816, 11.424], [2.398, 5.642, 10.624], [2.352, 7.379, 5.748], [8.678, 5.124, 7.641], [4.053, 1.717, 10.312], [8.804, 3.468, 9.768], [1.629, 8.667, 6.468], [7.344, 7.421, 12.022], [0.529, 4.082, 14.175], [1.698, 8.617, 9.676], [6.481, 8.807, 12.044], [1.655, 8.47, 8.095], [7.398, 9.168, 8.557], [3.722, 2.811, 14.057], [9.657, 1.38, 12.633], [1.052, 0.586, 18.715], [3.836, 0.393, 6.326], [2.869, 3.189, 7.556], [3.579, 3.845, 18.757], [0.127, 3.354, 7.86], [1.672, 5.024, 13.554], [7.943, 5.652, 6.277], [7.91, 9.407, 5.457], [0.278, 8.944, 10.323], [6.96, 10.434, 7.637], [1.696, 6.358, 14.512], [5.672, 6.67, 7.921], [6.789, 10.482, 6.016], [5.194, 10.15, 5.776], [2.584, 9.972, 10.008], [1.756, 8.775, 15.428], [5.534, 3.272, 6.682], [9.985, 8.866, 11.746], [0.074, 8.82, 5.98], [6.182, 8.06, 8.616], [6.534, 6.389, 6.59], [7.602, 4.289, 5.405], [2.514, 9.981, 6.074], [3.943, 3.288, 6.327], [5.07, 9.836, 10.039], [9.007, 8.393, 6.183], [6.392, 9.997, 10.963], [3.984, 0.674, 7.931], [2.973, 6.073, 6.495], [8.116, 2.613, 7.308], [3.692, 1.853, 5.572], [8.279, 2.273, 12.4], [1.794, 4.552, 9.576], [9.042, 3.619, 8.156], [3.614, 4.779, 5.673], [7.008, 1.477, 5.372], [3.993, 5.38, 10.785], [8.846, 6.849, 5.63], [1.572, 5.422, 11.996], [6.294, 1.006, 11.483], [8.65, 8.45, 7.781], [5.913, 5.393, 8.889], [3.9, 0.309, 9.509], [8.789, 4.754, 12.135], [9.09, 3.353, 11.387], [5.228, 2.216, 11.337], [5.556, 5.173, 10.459], [0.224, 6.369, 16.839], [5.897, 3.621, 10.852], [7.038, 2.917, 6.142], [7.68, 9.797, 9.989], [1.665, 5.462, 7.246], [4.754, 3.029, 15.294], [0.183, 5.934, 24.547], [9.116, 5.902, 20.833], [2.382, 0.647, 20.42], [7.823, 7.675, 22.538], [5.103, 0.68, 22.734], [0.881, 7.327, 19.425], [7.868, 2.424, 24.493], [0.028, 9.246, 17.235], [0.178, 2.434, 24.552], [10.27, 2.452, 19.087], [0.886, 2.546, 15.339], [10.242, 9.287, 19.34], [2.667, 7.761, 20.351], [0.176, 9.437, 24.554], [6.576, 4.175, 24.12], [7.562, 7.55, 20.451], [0.817, 4.448, 19.255], [8.95, 9.403, 20.911], [7.347, 0.4, 15.818], [6.585, 5.855, 20.206], [7.824, 4.173, 22.535], [7.868, 9.42, 24.499], [5.103, 4.18, 22.73], [1.325, 7.685, 24.124], [-0.147, 0.682, 22.736], [7.624, 0.65, 20.363], [2.573, 7.691, 22.538], [1.249, 9.472, 20.654], [6.029, 8.738, 14.76], [7.823, 0.672, 22.54], [5.103, 7.683, 22.732], [9.046, 2.458, 20.833], [2.436, 4.079, 20.4], [-0.149, 7.685, 22.738], [3.988, 2.43, 23.019], [6.574, 7.675, 24.123], [6.535, 2.622, 20.522], [3.187, 5.878, 20.907], [1.323, 0.685, 24.128], [7.873, 5.919, 24.493], [9.239, 2.429, 23.022], [7.668, 6.773, 13.483], [5.427, 2.428, 24.547], [2.619, 9.436, 24.498], [3.756, 2.449, 20.913], [2.825, 9.118, 17.938], [7.746, 4.27, 20.446], [4.9, 9.488, 18.971], [10.093, 5.978, 18.736], [4.601, 2.358, 12.792], [6.023, 8.829, 17.407], [5.028, 2.325, 19.251], [2.574, 4.183, 22.534], [2.624, 5.935, 24.488], [2.621, 2.438, 24.496], [9.241, 5.929, 23.021], [5.506, 5.846, 14.664], [3.75, 0.799, 18.896], [10.29, 1.305, 14.111], [9.237, 9.432, 23.025], [6.572, 0.675, 24.125], [3.778, 9.563, 20.877], [5.43, 5.928, 24.544], [3.991, 5.932, 23.016], [6.494, 9.255, 20.309], [-0.147, 4.18, 22.736], [9.062, 0.646, 18.996], [6.276, 0.766, 18.845], [1.328, 4.182, 24.122], [3.986, 9.432, 23.023], [5.426, 9.428, 24.551], [2.574, 0.689, 22.541], [4.077, 4.172, 16.801], [7.336, 9.117, 16.112], [8.168, 4.494, 15.109], [4.285, 7.643, 19.267], [2.424, 3.286, 16.484], [5.654, 3.327, 17.588], [0.459, 8.466, 12.942], [-0.026, 2.439, 11.61], [6.472, 6.265, 11.25], [4.574, 7.439, 14.951], [2.561, 1.695, 14.281], [3.099, 4.282, 13.738], [3.907, 7.981, 13.337], [7.774, 2.597, 16.578], [2.404, 9.83, 13.179], [0.341, 7.467, 15.278], [1.236, 2.335, 20.512], [7.277, 4.876, 13.582], [8.817, 7.693, 18.858], [10.277, 2.422, 16.985], [8.802, 4.109, 18.707], [1.655, 10.195, 16.986]]}, "run_times": ["melt and quench of 2 cells with the learned potential PET-MAD, 64 runs (166 atoms): 2,461 to 4,590 s each on 4 vCPUs (AMD EPYC, Intel Xeon).", "r²SCAN relaxation, 128 runs (166 atoms): 135 to 1,340 s each on 16 vCPUs (AMD EPYC, Intel Xeon).", "HSE06 single point, 3 runs (166 atoms): 553 to 999 s each on 16 vCPUs (AMD EPYC, Intel Xeon)."]}